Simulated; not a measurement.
{"formula": "Hf6AlP2", "space_group": "P-62m", "property": "optical response and colour of a metal", "method": {"name": "r²SCAN", "program": "dft", "known_error": "In our tests on 21 metals, its reflectance near 633 nm missed the measured one by 4 percentage points in the median, but by 19 to 28 in copper, TiN and AuAl₂, and in an earlier test by 38 in VN."}, "notes": ["The spectrum is that of independent particles, without local fields or spin–orbit coupling. The free electrons' damping isn't calculated, but taken as 0.1 eV. The transitions between bands are smeared by 0.1 eV, and their lifetimes, which would smooth peaks and dips, are left out.", "A reflectance is a flat surface's at normal incidence, and the colour is that of its mirror reflection in daylight. They and ε are means over polarisations. The film is free-standing and has that mean ε, and the sunlight is AM1.5G. The sphere is far smaller than the wavelength, and a value for a range is a mean over photon energy.", "The lowest plasmon is taken as the first energy at which ε₁ rises through zero with an ε₂ under 2, or under 5 if that zero is sharp. The strongest peak of energy loss can lie far higher. Over 8 eV ε₁ often grazes zero, so the plasmon can be many eV wide, and another zero could have counted. Its energy hasn't been tested against measurement."], "values": {"unscreened_plasma_energy_of_free_electrons_eV": 2.44, "least_unscreened_plasma_energy_over_polarisations_eV": 1.82, "polarisation_of_plasmon_and_onset": "along c", "lowest_plasmon_eV": 18.63, "interband_onset_eV": null, "reflectance_percent": {"450 nm": 47, "550 nm": 60, "633 nm": 61, "650 nm": 62}, "permittivity_at_633_nm": {"ε1": -3.0, "ε2": 29}, "interband_ε2": {"0.5 eV": 41, "0.75 eV": 33, "1 eV": 25, "1.25 eV": 27, "1.5 eV": 34, "2 eV": 28, "3 eV": 12, "5 eV": 11}, "plasmonic_quality_−ε1/ε2_at_633_nm": 0.1, "colour_CIELAB": {"L*": 81, "a*": -4, "b*": 12, "C*": 12}, "sunlight_absorbed_by_an_opaque_piece_percent": 44, "daylight_through_a_10_nm_film_percent": 19, "width_of_hyperbolic_range_eV": 0.0, "absorption_of_a_small_sphere_in_water_um2_per_um3": {"400 to 700 nm": 15, "700 to 1350 nm": 3.1}, "mean_interband_ε2_from_800_to_2500_nm": 30}, "structure": {"cell": {"a": 7.138, "c": 3.804}, "sites": [["Hf", "3f", 0.412, 0, 0], ["Hf", "3g", 0.7427, 0, 0.5], ["Al", "1a", 0, 0, 0], ["P", "2d", "1/3", "2/3", 0.5]], "relaxed_in": "r²SCAN", "starting_structure": "a calculated one from the Alexandria database"}, "ground_state": {"method": "r²SCAN", "program": "dft", "energy_above_hull_meV_per_atom": 84, "magnetic_order": "none"}, "notes_on_the_results": {"notes": ["The free electrons' plasma energy is 2.44 eV (1.8 across c and 3.3 along c). The plasmon is given for light polarised along c, where the crystal conducts best. That polarisation's ε₁ first rises through zero at 0.58 eV, but with an ε₂ of 23 that is too damped to count as a plasmon. The lowest zero that is sharp, or has little loss, is the plasmon at 18.63 eV.", "Up to 8 eV, the mean ε₂ of the transitions between bands has local peaks of 39 at 1.7 eV, 12 at 4.8 eV and 8.5 at 7.1 eV. For light polarised along c, the ε₂ of the transitions between bands is already over 1 at 0.3 eV, the lowest energy that is looked at, so no onset is given. A clear window, in which it stays under 1 just above the plasmon, is looked for only where the plasmon lies under 5 eV.", "At 633 nm, depending on the polarisation, it reflects 62% across c and 59% along c, a contrast of 3 points.", "The absorption of a small sphere of it in water has no strong, clear peak between 0.5 and 5 eV, but rises to 44 μm² per μm³ by 5 eV. The sphere's plasmon needs ε₁ near −3.5 and a small ε₂.", "From 4.88 eV to 5.51 eV, ε₁ is negative for one polarisation and positive for another, and that is the widest of several such stretches. But to count as hyperbolic it has to be larger in size than ε₂ in both, and no such range is 0.05 eV wide. Within that stretch it comes nearest at 5.22 eV, where ε is −1.5 + 9.7i across c and 1.7 + 11i along c."]}, "run_times": {"this_property": ["r²SCAN single point with independent-particle optics (9 atoms, 432 k-points, 165 bands, k·p interpolation between the k-points): 2.6 min on 4 vCPUs (Intel Xeon)."]}}